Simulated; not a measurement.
{"formula": "C11H13ClN2O", "space_group": "P-1", "property": "electric field gradients and quadrupole couplings", "method": {"name": "r²SCAN+rVV10", "program": "dft", "known_error": "In our tests on 74 crystals, 83 quadrupole couplings of various elements lay typically 10% from the measured ones, and within 25% four times in five, though small ones can be far off."}, "notes": ["The gradients are for atoms at rest. Vzz is the tensor's principal value of largest size. A coupling is the size of eQVzz/h, for the isotope's tabulated quadrupole moment Q (Stone, IAEA, INDC(NDS)-0833, 2021). A site's number counts its element's sites in the structure's order.", "Our tests had no ²H, and no ¹⁴N in a molecule. Where water or a CH₃, NH₃ or NH₄ group turns, a measured coupling is an average, and can be far smaller.", "The remaining notes are on the crystal's structure and ground state.", "In a crystal of molecules, the gap in r²SCAN+rVV10 was typically 35 to 45% narrower than by G₀W₀ in our tests."], "caution": "Some of these results are doubtful; see the notes after them.", "values": {"sites": {"C1": {"Vzz_1e21_V_per_m2": 3.16, "asymmetry": 0.07}, "C2": {"Vzz_1e21_V_per_m2": 3.01, "asymmetry": 0.18}, "C3": {"Vzz_1e21_V_per_m2": 3.02, "asymmetry": 0.12}, "C4": {"Vzz_1e21_V_per_m2": 3.3, "asymmetry": 0.0}, "C5": {"Vzz_1e21_V_per_m2": 2.88, "asymmetry": 0.2}, "C6": {"Vzz_1e21_V_per_m2": 2.17, "asymmetry": 0.81}, "C7": {"Vzz_1e21_V_per_m2": 1.32, "asymmetry": 0.19}, "C8": {"Vzz_1e21_V_per_m2": -2.39, "asymmetry": 0.17}, "C9": {"Vzz_1e21_V_per_m2": -0.63, "asymmetry": 0.88}, "C10": {"Vzz_1e21_V_per_m2": -1.97, "asymmetry": 0.45}, "C11": {"Vzz_1e21_V_per_m2": 4.25, "asymmetry": 0.04}, "H1": {"Vzz_1e21_V_per_m2": 2.85, "asymmetry": 0.06, "isotope": "2H", "quadrupole_coupling_size_MHz": 0.197, "highest_NQR_line_MHz": 0.151}, "H2": {"Vzz_1e21_V_per_m2": 2.89, "asymmetry": 0.07, "isotope": "2H", "quadrupole_coupling_size_MHz": 0.2, "highest_NQR_line_MHz": 0.153}, "H3": {"Vzz_1e21_V_per_m2": 2.63, "asymmetry": 0.03, "isotope": "2H", "quadrupole_coupling_size_MHz": 0.182, "highest_NQR_line_MHz": 0.138}, "H4": {"Vzz_1e21_V_per_m2": 2.84, "asymmetry": 0.06, "isotope": "2H", "quadrupole_coupling_size_MHz": 0.196, "highest_NQR_line_MHz": 0.15}, "H5": {"Vzz_1e21_V_per_m2": 2.84, "asymmetry": 0.05, "isotope": "2H", "quadrupole_coupling_size_MHz": 0.197, "highest_NQR_line_MHz": 0.15}, "H6": {"Vzz_1e21_V_per_m2": 2.76, "asymmetry": 0.1, "isotope": "2H", "quadrupole_coupling_size_MHz": 0.191, "highest_NQR_line_MHz": 0.148}, "H7": {"Vzz_1e21_V_per_m2": 2.77, "asymmetry": 0.02, "isotope": "2H", "quadrupole_coupling_size_MHz": 0.191, "highest_NQR_line_MHz": 0.145}, "H8": {"Vzz_1e21_V_per_m2": 2.76, "asymmetry": 0.06, "isotope": "2H", "quadrupole_coupling_size_MHz": 0.19, "highest_NQR_line_MHz": 0.146}, "H9": {"Vzz_1e21_V_per_m2": 2.72, "asymmetry": 0.08, "isotope": "2H", "quadrupole_coupling_size_MHz": 0.188, "highest_NQR_line_MHz": 0.145}, "H10": {"Vzz_1e21_V_per_m2": 2.51, "asymmetry": 0.26, "isotope": "2H", "quadrupole_coupling_size_MHz": 0.174, "highest_NQR_line_MHz": 0.141}, "H11": {"Vzz_1e21_V_per_m2": 2.77, "asymmetry": 0.07, "isotope": "2H", "quadrupole_coupling_size_MHz": 0.191, "highest_NQR_line_MHz": 0.147}, "H12": {"Vzz_1e21_V_per_m2": 2.6, "asymmetry": 0.15, "isotope": "2H", "quadrupole_coupling_size_MHz": 0.18, "highest_NQR_line_MHz": 0.142}, "H13": {"Vzz_1e21_V_per_m2": 2.74, "asymmetry": 0.09, "isotope": "2H", "quadrupole_coupling_size_MHz": 0.19, "highest_NQR_line_MHz": 0.146}, "O": {"Vzz_1e21_V_per_m2": 15.2, "asymmetry": 0.64, "isotope": "17O", "quadrupole_coupling_size_MHz": 9.42, "highest_NQR_line_MHz": 2.65}, "N1": {"Vzz_1e21_V_per_m2": -8.37, "asymmetry": 0.98, "isotope": "14N", "quadrupole_coupling_size_MHz": 4.14, "highest_NQR_line_MHz": 4.11}, "N2": {"Vzz_1e21_V_per_m2": -8.75, "asymmetry": 0.67, "isotope": "14N", "quadrupole_coupling_size_MHz": 4.32, "highest_NQR_line_MHz": 3.97}, "Cl": {"Vzz_1e21_V_per_m2": 5.12, "asymmetry": 0.34, "Vzz_axis": "at 13° to the line to its nearest atom, an H", "isotope": "35Cl", "quadrupole_coupling_size_MHz": 10.1, "highest_NQR_line_MHz": 5.16}}}, "structure": {"cell": {"a": 7.035, "b": 8.569, "c": 9.625, "alpha": 104.89, "beta": 105.8, "gamma": 99.97}, "sites": [["C", "2i", 0.0116, 0.1385, 0.2117], ["C", "2i", 0.023, 0.4664, 0.2176], ["C", "2i", 0.0935, 0.6661, 0.9135], ["C", "2i", 0.1002, 0.8303, 0.9171], ["C", "2i", 0.1297, 0.27, 0.3425], ["C", "2i", 0.1372, 0.4364, 0.3476], ["C", "2i", 0.2377, 0.8519, 0.4226], ["C", "2i", 0.2562, 0.5739, 0.4874], ["C", "2i", 0.296, 0.7482, 0.5217], ["C", "2i", 0.4103, 0.8128, 0.6777], ["C", "2i", 0.4503, 0.3073, 0.1155], ["H", "2i", 0.0043, 0.0108, 0.2109], ["H", "2i", 0.0199, 0.5925, 0.2194], ["H", "2i", 0.0733, 0.8416, 0.3876], ["H", "2i", 0.1828, 0.6408, 1.0126], ["H", "2i", 0.1938, 0.9327, 1.0189], ["H", "2i", 0.2141, 0.2418, 0.4414], ["H", "2i", 0.2808, 0.8154, 0.3204], ["H", "2i", 0.3163, 0.9835, 0.4843], ["H", "2i", 0.292, 0.3078, 0.1043], ["H", "2i", 0.336, 0.4305, 0.6423], ["H", "2i", 0.4552, 0.1928, 0.0369], ["H", "2i", 0.4281, 0.0522, 0.7416], ["H", "2i", 0.5245, 0.4147, 0.0916], ["O", "2i", 0.5049, 0.0341, 0.2272], ["N", "2i", 0.3489, 0.5411, 0.6156], ["N", "2i", 0.4373, 0.6858, 0.7318], ["Cl", "2i", 0.3289, 0.2464, 0.7378]], "relaxed_in": "r²SCAN+rVV10", "starting_structure": "a measured one from the Crystallography Open Database"}, "ground_state": {"method": "r²SCAN+rVV10", "program": "dft", "energy_above_hull_meV_per_atom": 193, "magnetic_order": "none"}, "notes_on_the_results": {"notes": ["By Löwdin's projections, Cl's p orbital along the axis of Vzz holds 1.80 electrons, and the two across it 1.94 each on average. These counts move charge from anions to cations, so they compare only between sites with like neighbours, and to about 0.03 electron. In our tests an imbalance of under 0.2 electron followed the gradient poorly.", "Where the asymmetry is near 1, Vzz's sign and axis say little.", "The remaining notes are on the crystal's structure and ground state.", "Its volume ends 6% smaller than in the measured structure from which it began. The calculation leaves out thermal and zero-point expansion."]}, "run_times": {"this_property": ["r²SCAN+rVV10 single point with electric field gradients (56 atoms, 84 k-points): 22 s on 16 vCPUs (AMD EPYC).", "r²SCAN+rVV10 single point (56 atoms, 84 k-points): 36 s on 16 vCPUs (AMD EPYC).", "Together these used 15 vCPU-minutes."]}}